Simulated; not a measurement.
{"formula": "B6O", "space_group": "R-3m", "property": "relaxed structure and ground state", "method": {"name": "r²SCANh", "program": "dft", "in_general": "The crystal is relaxed with density functional theory in a plane-wave PAW code, using r²SCANh, a hybrid of r²SCAN with a tenth of exact exchange, with spin. DFT starts from a learned potential's guess (PET-MAD or PET-OMat) where that lies near the starting structure, and from the starting structure too where the guess goes far. A few collinear magnetic orders are tried wherever a moment survives, and the relaxation keeps the starting symmetry unless such an order lowers it. All this is at 0 K, for perfectly ordered crystals, without zero-point energy, spin–orbit coupling, a Hubbard U or long-range dispersion forces. Here r²SCAN relaxes each crystal first and searches its magnetic orders. r²SCANh then relaxes it again on a coarser k-mesh, and its energy is corrected to the usual mesh by the change that r²SCAN shows between the two. That leaves an error of about 2 meV per atom in an insulator, and up to 20 in a metal. Where both functionals give a crystal no moments and a gap of over 0.15 eV, and r²SCAN shows that the coarser mesh displaces its structure, that is corrected in the same way."}, "structure": {"cell": {"a": 5.363, "c": 12.261}, "sites": [["B", "18h", 0.1104, 0.8896, 0.3875], ["B", "18h", 0.158, 0.842, 0.1404], ["O", "6c", 0, 0, 0.1221]], "relaxed_in": "r²SCANh", "starting_structure": "a measured one from the Crystallography Open Database", "before_relaxation": {"space_group": "R-3m", "cell": {"a": 5.374, "c": 12.331}, "sites": [["B", "18h", 0.1123, 0.8877, 0.3877], ["B", "18h", 0.152, 0.848, 0.138], ["O", "6c", 0, 0, 0.125]]}}, "values": {"volume_Å3_per_atom": 7.27, "density_g_per_cm3": 2.64, "formation_energy_eV_per_atom": -0.761, "band_gap_eV": 2.73, "least_direct_gap_eV": 2.73, "magnetic_order": "none"}, "measured": ["Measured at an unlisted temperature: a = 5.374 Å and c = 12.331 Å (AIP Conference Proceedings 231, 201, 1991; COD 1540089). The relaxed volume is 1.0% smaller. In the measured cell, the relaxed fractional coordinates put every atom within 0.07 Å of its measured place."], "notes_on_the_results": {"notes": ["Relaxed B₆O: space group R-3m, 14 atoms in the primitive cell, 7.27 Å³ per atom, 2.64 g/cm³", "Neighbours: B1 has 6 B (1 at 1.69, 4 at 1.78 and 1 at 1.80 Å). B2 has 1 O at 1.48 Å and 5 B (2 at 1.75, 2 at 1.78 and 1 at 1.80 Å). O has 3 B at 1.48 Å.", "Formation energy: −0.761 eV per atom, from α-rhombohedral B (space group R-3m) and O₂ molecules.", "Magnetism: no moments.", "r²SCAN had relaxed the crystal to 7.31 Å³ per atom.", "Band gap (r²SCANh): 2.73 eV, direct, at the zone-boundary point k = (0, 0, 1.5). On this structure r²SCAN's gap is 2.14 eV, and direct. Here k is in the reciprocal axes of the conventional cell."]}, "run_times": {"this_calculation": ["r²SCAN single point, 4 runs (14 atoms): from 3 s (4×4×4 k-mesh) to 8 s (432 k-points) on 4 vCPUs, summing to 23 s.", "r²SCAN relaxation (14 atoms, 108 k-points, 6 steps): 6 s on 4 vCPUs (Intel Xeon).", "r²SCANh relaxation (14 atoms, 4×4×4 k-mesh, 5 steps): 17 s on 16 vCPUs (Intel Xeon).", "r²SCAN single point with band energies, 2 runs (14 atoms, 108 k-points): 5 s (bands at 66 k-points) and 6 s (bands at 3 k-points) on 4 vCPUs (AMD EPYC).", "r²SCANh single point with band energies (14 atoms, 108 k-points, bands at 2 k-points): 11 s on 16 vCPUs (AMD EPYC).", "Together these used 10 vCPU-minutes."]}}